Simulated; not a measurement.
{"material": "amorphous HfSiO₄ on monolayer MoS₂", "family": "amorphous insulators on monolayer channels", "design": {"channel": "MoS2", "host": "Hf", "guest": "Si", "share": 0.5, "nitrogen": 0}, "what": "band alignment of amorphous HfSiO₄ and monolayer MoS₂, as the mean of 16 stacks", "method": "A stack is periodic, with one perfect trigonal prismatic sheet of 12 formula units between the two faces of a film of the insulator. The film was melted and quenched alone by the learned potential PET-MAD, with every mass set to 25 u, and four hydrogens on each face, which extra anions balance (two H₂O in an oxide). Restraints kept it within 21 Å, the anions apart, and each hydrogen on an anion near its face. That potential, with D3's dispersion, laid the sheet on the film and set the stack's height. Then r²SCAN+rVV10 relaxed its atoms for up to about eight steps at Γ, and r²SCAN at one other k-point lined up the sheet and the film's middle by the potentials at their atoms. The insulator's edges are medians over 6 cells of the glass alone, which PET-MAD quenched and r²SCAN relaxed. They are from PBE0 with 1/ε∞ of exact exchange, in one snapshot of PET-MAD's zero-point and 300 K vibrations. The sheet is cut from the 2H crystal, as r²SCAN+rVV10 relaxes that. Its edges are the free sheet's in HSE06, each moved as spin–orbit coupling moves r²SCAN's. The code is our DFT code, but for the crystal, the spin–orbit shifts and the glass's ε∞, which are VASP's. The optical permittivity is from r²SCAN in VASP.", "check_against_measurements": {"summary": "This method failed its check, against 20 barriers for holes by photoemission on MoS₂ and WS₂ of one or more layers. A change of insulator was 1.31 eV off (root mean square), where 0.5 was allowed and predicting no change gives 1.28. The values were 1.0 eV off, and the worst, one each of TiO₂ and ZnO, 2.5 eV. Three changes of channel on silica were 0.95 eV off, against 0.57. Six conduction edges by internal photoemission were from 0.4 eV too low to 1.4 eV too high. These figures are from before hydrogen was tethered to the anions in the melt. The channel's gap, which the barrier for electrons subtracts, is unchecked, as are the density, the permittivity and the bonds.", "properties": {}}, "caveats": ["The barriers rest on the dipoles of the film's faces, which the potential and the assumed amount of hydrogen set, and the standard errors leave that out. The potential feels no long-range field, and nothing keeps a film unpolarised. So a stack's barriers are for the film's middle, between faces whose own can differ by 2 eV. An insulator that is grown on a sheet may meet it quite differently, and its screening of the sheet's gap isn't included.", "A stack has a gap if r²SCAN gives it over 0.3 eV at its one k-point. The others are averaged in, and the mean is unsound if they are the majority.", "By our own rule, a cell is partly crystallised if its cations' strongest Bragg peak is over half a perfect crystal's. Glassy ones have 0.15 to 0.4 of it, and some lie between.", "The hybrid's gaps of these glasses can miss those of real films by about 2 eV either way. Silica's is 9.9 eV against a measured 8.9 (Afanas'ev and Stesmans, 2000).", "The quick quench leaves defects in some films, such as molecules of water, or silicon with under four anions."], "against_photoemission": "This very pair wasn't compared. In the check's SiO₂ on monolayer MoS₂, the insulator's conduction edge over the channel's valence edge is 1.41 eV above one group's measured value. In the check's SiO₂ on multilayer MoS₂, the insulator's conduction edge over the channel's valence edge is 0.97 eV above one group's measured value. In the check's Hf₀.₆₄Al₀.₃₆O₁.₈₂ on multilayer MoS₂, the barrier for holes is 0.34 eV below one group's measured value. In the check's HfO₂ on multilayer MoS₂, the barrier for holes is 0.19 eV above the median of 2 series of measurements (whose values span 0.2 eV). This design may miss by another amount.", "percent_of_stacks_with_a_gap": 100.0, "channel_gap_ev": 2.088, "values": {"electron_barrier_ev": 2.387, "hole_barrier_ev": 3.086, "insulator_gap_ev": 7.56, "density_g_cm3": 5.17, "optical_permittivity": 2.932}, "standard_errors_of_sampling": {"electron_barrier_ev": 0.169, "hole_barrier_ev": 0.115, "insulator_gap_ev": 0.157, "density_g_cm3": 0.079, "optical_permittivity": 0.036}, "standard_deviation_between_stacks_ev": 0.398, "with_the_glass_edges_from": {"r2scan": {"electron_barrier_ev": 1.46, "hole_barrier_ev": 1.502}, "hse06": {"electron_barrier_ev": 1.826, "hole_barrier_ev": 2.265}, "dielectric_dependent_pbe0_at_rest": {"electron_barrier_ev": 2.483, "hole_barrier_ev": 3.226}}, "partly_crystallised_but_counted_with_the_rest": {"stacks": "0 of 16", "cells_of_the_glass": "0 of 6"}, "estimate_for_four_sheets": {"how": "No such stack was calculated. Four free sheets' edges are placed by the potentials at their outermost sheet's atoms, in the monolayer's line-up. They are from a 6×6 k-mesh, which can widen the gap by about 0.1 eV.", "electron_barrier_ev": 2.395, "hole_barrier_ev": 3.626, "channel_gap_ev": 1.541}, "definitions": "The barrier for holes is the channel's valence edge less the insulator's, and that for electrons is the insulator's conduction edge less the channel's. By our own rule, the glass's valence edge passes over one filled level for every 20 anions, which in oxides usually puts it 0.2 to 0.7 eV under the highest, and with nitrogen can put it further. Its conduction edge passes over up to as many empty levels that are spread over fewer than ten atoms.", "run_times": ["r²SCAN and HSE06 on the channel in our DFT code, 2 runs (3 to 12 atoms): 8 to 30 s each on 16 vCPUs (AMD EPYC, Intel Xeon).", "melt, quench and vibrations of the glass with PET-MAD, 6 runs (108 atoms): 848 to 2,033 s each on 4 vCPUs (AMD EPYC, Intel Xeon).", "r²SCAN relaxation of the glass in our DFT code, 6 runs (108 atoms): 125 to 521 s each on 16 vCPUs (AMD EPYC, Intel Xeon).", "levels of the glass in our DFT code, once with HSE06 and twice with dielectric-dependent PBE0, 6 runs (108 atoms): 339 to 556 s each on 16 vCPUs (AMD EPYC).", "melt and quench of the film with PET-MAD, 16 runs (132 atoms): 2,265 to 6,632 s each on 4 vCPUs (AMD EPYC).", "relaxation of the sheet on the film with PET-MAD and D3, 16 runs (168 atoms): 445 to 713 s each on 4 vCPUs (AMD EPYC).", "r²SCAN+rVV10 relaxation of the stack in our DFT code, 16 runs (168 atoms): 83 to 135 s each on 16 vCPUs (AMD EPYC, Intel Xeon)."]}